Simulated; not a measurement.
{"formula": "KTmSe2", "space_group": "R-3m", "property": "Bader charges", "method": {"name": "r²SCAN+rVV10, with Bader's analysis of the density", "program": "our DFT code", "known_error": "In our tests on ten compounds of lanthanides with 4f in the core, our DFT code's charge on the lanthanide was 0.03 to 0.08 e higher than VASP's, and no other element's differed by more."}, "notes": ["A Bader charge is not an oxidation state: in a salt it's usually smaller, and in an alloy it also counts how the atoms share the space.", "Our own script averages the atoms' charges, and gives any maximum of the density on a bond between two like atoms of a non-metal or metalloid to those atoms.", "The remaining notes are on the crystal's structure and ground state.", "Tm is calculated as trivalent, with its 4f electrons held in the core, so their moment and levels are left out. Its PAW file is pslibrary's, regenerated with an added f projector that was set by agreement with VASP.", "Tm's empty 4f level may really lie below the conduction band, and narrow the gap.", "The gap in r²SCAN+rVV10 is usually too narrow, unless a real 4f level lies inside it."], "values": {"mean_charges_e": {"K": 0.79, "Tm": 1.92, "Se": -1.36}, "mean_basin_volumes_Å3": {"K": 21.0, "Tm": 15.2, "Se": 37.1}}, "structure": {"cell": {"a": 4.112, "c": 22.631}, "sites": [["K", "3a", 0, 0, 0], ["Tm", "3b", 0, 0, 0.5], ["Se", "6c", 0, 0, 0.235]], "relaxed_in": "r²SCAN+rVV10", "starting_structure": "a calculated one from the Alexandria database"}, "ground_state": {"method": "r²SCAN+rVV10", "program": "our DFT code", "energy_above_hull_meV_per_atom": 0, "magnetic_order_without_4f_moments": "none"}, "run_times": {"this_property": ["Our DFT code, r²SCAN+rVV10 single point with Bader charges (4 atoms, 392 k-points): 12 s on 4 vCPUs (Intel Xeon)."]}}